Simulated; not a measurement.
{"formula": "KTlUO4", "space_group": "I4mm", "property": "orbital make-up of the electronic states", "method": {"name": "r²SCAN, with Löwdin's projections of the states", "program": "our DFT code", "known_error": "In our tests on 61 crystals, our DFT code and VASP agreed within 0.05 eV on a centre and 1 point on a share nine times in ten, but another choice of orbitals often changes a share by 10 to 60% of itself, and typically moves a centre by 0.1 eV, or by 0.3 for an early metal's d and 0.7 for a metal's p."}, "notes": ["Our DFT code projects the states on free atoms' orbitals, made orthogonal by Löwdin's method, and our own script averages over energy, so counts and shares are approximate.", "A shell's centre is the mean energy of the middle 80% of its filled states, over all its element's atoms, and its marks are the means around their 10% and 90% points. Its count includes its share of the bonds, so a formally empty shell has one too.", "What a shell has below the lowest energy that is counted, as in the 2s bands of N, O and F, is left out, so its count can be short.", "Energies are from the valence-band top, and states are counted down to −12 eV, or −17 for K 3p and Tl 6s. A shell may have gaps between its marks, so its centre is a mean and needn't be a level. Weight in a distant band can pull a mark far out, and the centre too.", "In reality the 5f states of U are much changed by spin–orbit coupling and by correlation, which are left out, so their figures are only a rough guide.", "The shares of the highest filled and the lowest empty state are means over any states that are degenerate with them. Those within 0.3 eV can differ, since a flatter band nearby can outweigh that state.", "The rest of the states lies in shells that aren't named, such as most elements' outer s, or in no orbital, as between the atoms. Most metals' empty p shells aren't projected on, so their neighbours' counts and shares take in part of that weight.", "The d shell of U is wide enough to take in part of the neighbours' states, so its weight in the filled states can be too high.", "These states are calculated without spin–orbit coupling, which would split Tl 6p.", "The remaining notes are on the crystal's structure and ground state.", "Where empty 5f levels set the gap, that in r²SCAN can be far narrower than a hybrid functional's, and we haven't tested it against measurement.", "With spin–orbit coupling a gap in r²SCAN is usually too narrow, so it needn't be nearer the real one than the gap without."], "values": {"filled_shells": {"K 3p": {"electrons_per_atom": 6.0, "centre_eV": -12.49, "lower_mark_eV": -12.6, "upper_mark_eV": -12.4}, "Tl 6s": {"electrons_per_atom": 1.8, "centre_eV": -3.32, "lower_mark_eV": -5.1, "upper_mark_eV": -0.8}, "Tl 6p": {"electrons_per_atom": 0.5, "centre_eV": -2.66, "lower_mark_eV": -4.2, "upper_mark_eV": -0.9}, "U 6d": {"electrons_per_atom": 1.8, "centre_eV": -3.52, "lower_mark_eV": -5.0, "upper_mark_eV": -2.3}, "U 5f": {"electrons_per_atom": 2.5, "centre_eV": -2.0, "lower_mark_eV": -3.1, "upper_mark_eV": -0.6}, "O 2p": {"electrons_per_atom": 4.6, "centre_eV": -2.22, "lower_mark_eV": -3.9, "upper_mark_eV": -0.7}}, "shares_within_0.3_eV_of_the_valence_band_top_percent": {"O 2p": 70, "U 5f": 13, "Tl 6s": 6, "Tl 6p": 1, "the rest": 10}, "shares_within_0.3_eV_of_the_conduction_band_bottom_percent": {"U 5f": 98, "Tl 6p": 1}, "shares_of_the_highest_filled_state_percent": {"O 2p": 72, "U 5f": 12, "Tl 6s": 3, "the rest": 13}, "shares_of_the_lowest_empty_state_percent": {"U 5f": 96, "Tl 6p": 3, "the rest": 1}}, "structure": {"cell": {"a": 4.349, "c": 13.534}, "sites": [["K", "2a", 0, 0, 0], ["Tl", "2a", 0, 0, 0.3055], ["U", "2a", 0, 0, 0.6543], ["O", "2a", 0, 0, 0.5126], ["O", "2a", 0, 0, 0.7971], ["O", "4b", 0, 0.5, 0.1524]], "relaxed_in": "r²SCAN", "starting_structure": "a calculated one from the Alexandria database"}, "ground_state": {"method": "r²SCAN", "program": "our DFT code", "energy_above_hull_meV_per_atom": 16, "magnetic_order": "none"}, "notes_on_the_results": {"notes": ["The highest energy at which K 3p holds most of the states is −12.29 eV, and the next band begins 2.15 eV above that."]}, "run_times": {"this_property": ["Our DFT code, r²SCAN single point with density of states (7 atoms, 6×6×6 k-mesh, 14×14×14 k-mesh for the density of states): 12 s on 16 vCPUs (AMD EPYC)."]}}